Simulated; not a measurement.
{"formula": "CaMgSi", "space_group": "Pnma", "property": "relaxed structure and ground state", "method": {"name": "revPBE+D3", "program": "dft", "in_general": "The crystal is relaxed with density functional theory in a plane-wave PAW code, using revPBE+D3, with spin. That is revPBE, a GGA functional, with the D3(BJ) correction for dispersion forces. DFT starts from a learned potential's guess (PET-MAD or PET-OMat) where that lies near the starting structure, and from the starting structure too where the guess goes far. A few collinear magnetic orders are tried wherever a moment survives, and the relaxation keeps the starting symmetry unless such an order lowers it. All this is at 0 K, for perfectly ordered crystals, without zero-point energy, spin–orbit coupling or a Hubbard U."}, "structure": {"cell": {"a": 7.312, "b": 4.359, "c": 8.119}, "sites": [["Ca", "4c", 0.018, 0.25, 0.1818], ["Mg", "4c", 0.1458, 0.25, 0.5649], ["Si", "4c", 0.2699, 0.25, 0.8854]], "relaxed_in": "revPBE+D3", "starting_structure": "a measured one from the Crystallography Open Database", "before_relaxation": {"space_group": "Pnma", "cell": {"a": 7.475, "b": 4.427, "c": 8.315}, "sites": [["Ca", "4c", 0.0194, 0.25, 0.1808], ["Mg", "4c", 0.1442, 0.25, 0.5638], ["Si", "4c", 0.2707, 0.25, 0.8856]]}}, "values": {"volume_Å3_per_atom": 21.57, "density_g_per_cm3": 2.37, "formation_energy_eV_per_atom": -0.511, "band_gap_eV": 0.0, "magnetic_order": "none"}, "measured": ["Measured at an unlisted temperature: a = 7.475 Å, b = 4.427 Å and c = 8.315 Å (Whalen et al., Chemistry of Materials, 2010; COD 4000954). The relaxed volume is 6.0% smaller. In the measured cell, the relaxed fractional coordinates put every atom within 0.02 Å of its measured place."], "notes_on_the_results": {"notes": ["Relaxed CaMgSi: space group Pnma, 12 atoms in the primitive cell, 21.57 Å³ per atom, 2.37 g/cm³", "Neighbours: Ca has 5 Si (1 at 3.03, 2 at 3.08 and 2 at 3.14 Å), 6 Mg at 3.23 to 3.42 Å and 2 Ca at 3.68 Å. Mg has 4 Si (2 at 2.69, 1 at 2.76 and 1 at 2.78 Å), 2 Mg at 3.23 Å and 6 Ca at 3.23 to 3.42 Å. Si has 4 Mg (2 at 2.69, 1 at 2.76 and 1 at 2.78 Å) and 5 Ca (1 at 3.03, 2 at 3.08 and 2 at 3.14 Å).", "Formation energy: −0.511 eV per atom, from fcc Ca (space group Fm-3m), hcp Mg (space group P6_3/mmc) and Si (space group Fd-3m).", "Magnetism: no moments survive from a start with parallel spins.", "Band gap (revPBE+D3): none, as the valence and conduction bands overlap, by at least 0.08 eV. The density of states at the Fermi level, averaged over about 0.1 eV, is 0.04 per eV per atom."]}, "run_times": {"this_calculation": ["revPBE+D3 single point, 4 runs (12 atoms): from 5 s (54 k-points, spin-polarised, light settings) to 13 s (160 k-points) on 4 vCPUs, summing to 32 s.", "revPBE+D3 relaxation (12 atoms, 144 k-points, 6 steps): 8 s on 16 vCPUs (Intel Xeon).", "revPBE+D3 single point with band energies, 2 runs (12 atoms, 90 k-points): 9 s (bands at 120 k-points) and 16 s (bands at 491 k-points) on 16 vCPUs.", "revPBE+D3 single point with band energies, 2 runs (12 atoms, 90 k-points): 5 s (bands at 7 k-points) and 17 s (bands at 28 k-points) on 4 vCPUs.", "s-dftd3, D3 dispersion energies at several volumes (12 atoms): 1 s on 4 vCPUs (Intel Xeon).", "Together these used 12 vCPU-minutes."]}}